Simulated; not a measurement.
{"formula": "MgZn7Se8", "space_group": "F-43m", "property": "a dopant's or impurity's charge states, levels and formation energy", "of": {"defect": "interstitial P"}, "series": ["Guests between the atoms in MgZn7Se8 (F-43m)", "P between the atoms in different crystals"], "results": {"r²SCAN": {"method": {"name": "r²SCAN supercell at one k-point, searched from several starting structures in PBEsol, corrected for its size, and set against HSE06's band edges, with the energies of the states that are stable or nearly so from a larger supercell of 128 atoms", "program": "VASP 6.6.1 for the supercells and the alignment of the band edges, and our DFT code for the host's permittivities, gap in HSE06 and competing phases, with our own scripts for the search, the relaxations and the size correction", "known_error": "As it's run here, against 10 measured levels of interstitials (all in Si or Ge), this method was 0.08 eV off on average, or 7% of the gap (18% at worst), where guessing mid-gap is 27% off. Any that it didn't find in the gap (2) count as at its edge. That passed our mark. The tests of the method as it's run here weren't blind: the calculation, and our rules for which values count, were refined after results on those cases had been seen, though nothing was fitted to them. Formation energies were checked only for 8 interstitial 3d metals in Si, and were 0.43 eV (16%) from measured ones on average, and mostly too low.", "formation_energies": "They are VASP's, all raised by 0.01 eV, which is our DFT code's difference from it on single points at a charge of +1, each with its own elements. That is because VASP's PAW files here are lighter."}, "values": {"host_band_gap_in_HSE06_eV": 2.5, "stable_charges": [3, 1, 0, -1], "further_charges_may_be_stable": true, "transition_levels": [{"charges": "+3/+1", "above_valence_band_eV": 0.24, "below_conduction_band_eV": 2.25}, {"charges": "+1/0", "above_valence_band_eV": 1.26, "below_conduction_band_eV": 1.24}, {"charges": "0/-1", "above_valence_band_eV": 1.68, "below_conduction_band_eV": 0.81}], "formation_energy_with_fermi_level_at_valence_band_top_eV": {"+3": 1.5, "+2": 1.82, "+1": 1.99, "0": 3.24, "-1": 4.92}, "formation_energy_with_fermi_level_in_mid_gap_eV": 3.24, "growth_for_these_energies": {"favours_the_defect": "most", "chemical_potentials_from_elements_at_0_K_eV": {"P": 0.0}, "in_equilibrium_with": ["elemental P"]}, "unpaired_electrons": {"+3": 0, "+1": 0, "0": 1, "-1": 0}, "capture_of_a_carrier": {"charge_before": 0, "captures": "hole", "zero_phonon_line_eV": 1.26, "relaxation_energy_eV": 0.86, "mean_phonon_energy_meV": null, "huang_rhys_factor": null, "classical_barrier_to_nonradiative_capture_eV": null, "emission_peak_if_radiative_eV": null, "emission_width_at_300_K_eV": null}}, "bader_charges": {"method": "Bader's partition of r²SCAN's density in our DFT code, on VASP's structures and spins, in units of e. They are usually much smaller than formal charges.", "by_the_cell's_charge": {"+3": {"guest": 0.38, "nearest_neighbours": [{"element": "Se", "count": 3, "mean_charge": -0.66, "in_the_perfect_crystal": -1.04}]}, "+1": {"guest": -0.1, "nearest_neighbours": [{"element": "Zn", "count": 1, "mean_charge": 0.74, "in_the_perfect_crystal": 0.84}, {"element": "Se", "count": 2, "mean_charge": -0.62, "in_the_perfect_crystal": -0.84}]}, "0": {"guest": -0.38, "nearest_neighbours": [{"element": "Zn", "count": 3, "mean_charge": 0.81, "in_the_perfect_crystal": 0.84}, {"element": "Se", "count": 1, "mean_charge": -0.54, "in_the_perfect_crystal": -0.84}]}, "−1": {"guest": -0.55, "nearest_neighbours": [{"element": "Zn", "count": 3, "mean_charge": 0.79, "in_the_perfect_crystal": 0.84}, {"element": "Se", "count": 1, "mean_charge": -0.74, "in_the_perfect_crystal": -0.84}]}}}, "second_code": {"method": "Our DFT code repeated the stable states in r²SCAN as single points on VASP's structures and spins, with its own PAW files and its own energies of the elements. It then searched each for a lower electronic state, with the spin free and the atoms held. The structures, the band edges, any change in a larger supercell and any hydrogen-like estimate are taken from the first calculation, so those aren't checked.", "levels_above_valence_band": {"(+3/+1)": {"VASP_eV": 0.24, "dft_eV": 0.26, "difference_as_percent_of_the_gap": 0.6}, "(+1/0)": {"VASP_eV": 1.26, "dft_eV": 1.28, "difference_as_percent_of_the_gap": 1.0}, "(0/−1)": {"VASP_eV": 1.68, "dft_eV": 1.67, "difference_as_percent_of_the_gap": -0.3}}, "formation_energy_from_the_elements_in_mid_gap": {"VASP_eV": 3.23, "dft_eV": 3.23, "difference_as_percent": 0.3}, "search_by_charge": {"+3": "It found no state more than 0.05 eV lower.", "+1": "It found no state more than 0.05 eV lower.", "0": "It found no state more than 0.05 eV lower.", "−1": "It found no state more than 0.05 eV lower."}}, "g0w0": {"method": "Our DFT code ran G₀W₀ from r²SCAN, without spin–orbit coupling, on the host's own cell, with a k-mesh of 2×2×2, and on the defect's closed shells, with the supercell's 64 sites and one k-point. A closed shell's quasiparticle gives the level with the atoms held, and our own code corrects that for the cell's size, taking its charge as a point. VASP's energy of the relaxation that follows is added where an electron leaves, and subtracted where one arrives. A level that takes several electrons at once is the mean of its steps. These levels weren't converged in the cell's size or checked against measurements, and a d or f level can depend strongly on the functional from which G₀W₀ starts.", "host's_gap_eV": 2.88, "levels": {"(+3/+1)": {"r²SCAN's_level_as_percent_of_HSE06's_gap": 10, "G₀W₀'s_level_above_its_valence_band_eV": 0.41, "as_percent_of_its_gap": 14, "steps": [{"from_charge": 3, "to_charge": 2, "G₀W₀'s_level_with_the_atoms_held_eV": 1.86, "r²SCAN's_relaxation_energy_eV": 1.14, "change_in_a_larger_supercell_eV": -0.13}, {"from_charge": 1, "to_charge": 2, "G₀W₀'s_level_with_the_atoms_held_eV": 0.0, "r²SCAN's_relaxation_energy_eV": 0.25, "change_in_a_larger_supercell_eV": -0.02}]}, "(+1/0)": {"r²SCAN's_level_as_percent_of_HSE06's_gap": 50, "G₀W₀'s_level_above_its_valence_band_eV": 1.63, "as_percent_of_its_gap": 57, "steps": [{"from_charge": 1, "to_charge": 0, "G₀W₀'s_level_with_the_atoms_held_eV": 2.81, "r²SCAN's_relaxation_energy_eV": 1.15, "change_in_a_larger_supercell_eV": -0.03}]}, "(0/−1)": {"r²SCAN's_level_as_percent_of_HSE06's_gap": 67, "G₀W₀'s_level_above_its_valence_band_eV": 1.9, "as_percent_of_its_gap": 66, "steps": [{"from_charge": -1, "to_charge": 0, "G₀W₀'s_level_with_the_atoms_held_eV": 1.19, "r²SCAN's_relaxation_energy_eV": 0.47, "change_in_a_larger_supercell_eV": 0.24}]}}}}, "HSE06": {"method": {"name": "HSE06 supercell at one k-point, with the atoms relaxed from where r²SCAN left them after a search in PBEsol, and corrected for its size, with r²SCAN's changes of energy in a larger supercell of 128 atoms", "program": "Our DFT code, after the semilocal runs in VASP 6.6.1, with our own scripts for the search, the relaxations and the size correction", "known_error": "As it's run here, against 9 measured levels of interstitials (all in Si or Ge), this method was 0.13 eV off on average, or 12% of the gap (28% at worst), where guessing mid-gap is 26% off. Any that it didn't find in the gap (2) count as at its edge. That missed our pass mark, since it lacked over a fifth of the levels. It gave no value for 1 more. The tests of the method as it's run here weren't blind: the calculation, and our rules for which values count, were refined after results on those cases had been seen, though nothing was fitted to them."}, "values": {"host_band_gap_eV": 2.5, "stable_charges": [3, 1, 0, -1], "further_charges_may_be_stable": true, "transition_levels": [{"charges": "+3/+1", "above_valence_band_eV": 0.31, "below_conduction_band_eV": 2.19}, {"charges": "+1/0", "above_valence_band_eV": 1.41, "below_conduction_band_eV": 1.09}, {"charges": "0/-1", "above_valence_band_eV": 1.66, "below_conduction_band_eV": 0.84}], "capture_of_a_carrier": {"charge_before": 0, "captures": "hole", "zero_phonon_line_eV": 1.41, "relaxation_energy_eV": 1.08, "mean_phonon_energy_meV": null, "huang_rhys_factor": null, "classical_barrier_to_nonradiative_capture_eV": null, "emission_peak_if_radiative_eV": null, "emission_width_at_300_K_eV": null}}}, "DD-RSH-CAM": {"method": {"name": "DD-RSH-CAM supercell at one k-point, with the atoms relaxed from where r²SCAN left them after a search in PBEsol, and corrected for its size, with r²SCAN's changes of energy in a larger supercell of 128 atoms", "program": "Our DFT code, after the semilocal runs in VASP 6.6.1, with our own scripts for the search, the relaxations and the size correction", "known_error": "As it's run here, against 9 measured levels of interstitials (all in Si or Ge), this method was 0.23 eV off on average, or 20% of the gap (54% at worst), and mostly too high, where guessing mid-gap is 26% off. Any that it didn't find in the gap (2) count as at its edge. That missed our pass mark, since it lacked over a fifth of the levels. It gave no value for 1 more. The tests of the method as it's run here weren't blind: the calculation, and our rules for which values count, were refined after results on those cases had been seen, though nothing was fitted to them."}, "values": {"host_band_gap_eV": 3.2, "stable_charges": [3, 1, 0, -1], "further_charges_may_be_stable": true, "transition_levels": [{"charges": "+3/+1", "above_valence_band_eV": 0.66, "below_conduction_band_eV": 2.54}, {"charges": "+1/0", "above_valence_band_eV": 1.79, "below_conduction_band_eV": 1.41}, {"charges": "0/-1", "above_valence_band_eV": 2.02, "below_conduction_band_eV": 1.18}], "capture_of_a_carrier": {"charge_before": 0, "captures": "hole", "zero_phonon_line_eV": 1.79, "relaxation_energy_eV": 1.19, "mean_phonon_energy_meV": null, "huang_rhys_factor": null, "classical_barrier_to_nonradiative_capture_eV": null, "emission_peak_if_radiative_eV": 0.6, "emission_width_at_300_K_eV": null}}}}, "agreement": "The functionals r²SCAN, HSE06 and DD-RSH-CAM agree that this defect can turn positive (a donor level) or negative (an acceptor level), and that it is stable at a charge of +3, +1, 0 and −1. A level counts here however deep it is, and needn't dope the crystal. Further charges may be stable in each. Of the levels that can be compared, (+3/+1) differs most: r²SCAN, HSE06 and DD-RSH-CAM put it 10%, 12% and 21% of the way up their gaps, and differ by 11% of the gap. These results aren't independent: the hybrids start from r²SCAN's structures and spins, or from each other's, and try no other charge, and r²SCAN takes HSE06's band edges.", "formation_energy_from_the_elements_in_mid_gap": {"about": "The guest comes from its element at 0 K, and any atom that it replaces returns to its own, so no compound limits their chemical potentials. The Fermi level is in the middle of HSE06's gap, and each method has its own lowest charge there. The elements have r²SCAN's structures and magnetic orders in each method, but for weak moments and moves worth under 0.05 eV, and any change that r²SCAN found in a larger supercell is added in each. Unless it's noted otherwise, the r²SCAN and rev-vdW-DF2 values are VASP's, shifted by our DFT code's difference from it on single points in r²SCAN. The HSE06 value comes from the same code and supercells as its levels, with no dispersion forces. The rev-vdW-DF2 value comes from single points in VASP on r²SCAN's structures and spins, at each charge within 0.5 eV of the lowest in r²SCAN. HSE06's and rev-vdW-DF2's formation energies haven't been checked against measurements.", "r²SCAN": {"program": "VASP, shifted towards our DFT code", "charge": 1, "energy_eV": 3.23}, "HSE06": {"program": "our DFT code", "charge": 1, "energy_eV": 3.29, "by_charge_with_fermi_level_at_valence_band_top_eV": {"+3": 1.42, "+1": 2.04, "0": 3.45, "−1": 5.11}}, "rev-vdW-DF2": {"program": "VASP, shifted towards our DFT code", "charge": 1, "energy_eV": 3.07}, "agreement": {"on_the_sign": "they agree", "spread_eV": 0.22, "spread_as_percent_of_the_mean_size": 7}}, "explaining_quantities": {"about": "These are for the first supercell, and the charges that came out stable, except those whose energy is only an estimate. Each functional relaxes from the last one's structure, and stops once it's predicted to gain under 8 meV more (16 in r²SCAN, after its first step), so distances may be a few hundredths of an Å off its own minimum, or still the last one's. One k-point can split bonds that should be equal, by as much as 6% for a soft centre in a narrow gap, and so a splitting of that size doesn't show a real distortion. A guest's move off its site may be false too. Orbitals are Kohn–Sham ones at the supercell's one k-point, which misses the band edges, and count from that functional's own valence-band top with no correction for the cell's charge, so they aren't transition levels. The nearest atoms needn't all be bonded.", "host_band_edges_on_r²SCAN's_structure_with_the_mean_potentials_aligned": {"r²SCAN": {"valence_band_top_eV": 0.0, "conduction_band_bottom_eV": 1.95}, "HSE06": {"valence_band_top_eV": -0.34, "conduction_band_bottom_eV": 2.16}}, "host_static_permittivity_in_r²SCAN_principal_values": [9.2, 9.2, 9.2], "r²SCAN": {"moments_and_shares": "within VASP's atomic spheres", "by_charge": {"+3": {"nearest_atoms_Å": {"Se": [2.29, 2.36, 2.39], "Zn": [2.89]}, "largest_move_of_a_host_atom_Å": 2.17, "the_cell's_moment_μB": 0, "highest_filled_orbital": {"eV": -0.18, "percent_on_the_guest": 1}, "lowest_empty_orbital": {"eV": 1.81, "percent_on_the_guest": 34}}, "+1": {"nearest_atoms_Å": {"Zn": [2.23], "Se": [2.34, 2.34], "Mg": [3.05]}, "largest_move_of_a_host_atom_Å": 1.1, "the_cell's_moment_μB": 0, "highest_filled_orbital": {"eV": 0.27, "percent_on_the_guest": 25}, "lowest_empty_orbital": {"eV": 2.08, "percent_on_the_guest": 31}}, "0": {"nearest_atoms_Å": {"Se": [2.19], "Zn": [2.31, 2.36, 2.55]}, "largest_move_of_a_host_atom_Å": 1.47, "the_cell's_moment_μB": 1, "moment_on_the_guest_μB": 0.2, "highest_filled_orbital": {"eV": 0.45, "percent_on_the_guest": 22}, "lowest_empty_orbital": {"eV": 1.19, "percent_on_the_guest": 26}}, "-1": {"nearest_atoms_Å": {"Se": [2.24], "Zn": [2.28, 2.32, 2.32]}, "largest_move_of_a_host_atom_Å": 1.67, "the_cell's_moment_μB": 0, "highest_filled_orbital": {"eV": 0.78, "percent_on_the_guest": 15}, "lowest_empty_orbital": {"eV": 2.85, "percent_on_the_guest": 1}}}}, "HSE06": {"moments_and_shares": "Hirshfeld's and Voronoi's, in our DFT code", "by_charge": {"+3": {"nearest_atoms_Å": {"Se": [2.27, 2.33, 2.35], "Zn": [2.9]}, "largest_move_of_a_host_atom_Å": 2.17, "the_cell's_moment_μB": 0, "highest_filled_orbital": {"eV": -0.19, "percent_on_the_guest": 2}, "lowest_empty_orbital": {"eV": 2.56, "percent_on_the_guest": 28}}, "+1": {"nearest_atoms_Å": {"Zn": [2.25], "Se": [2.32, 2.32], "Mg": [3.03]}, "largest_move_of_a_host_atom_Å": 1.11, "the_cell's_moment_μB": 0, "highest_filled_orbital": {"eV": 0.29, "percent_on_the_guest": 29}, "lowest_empty_orbital": {"eV": 2.78, "percent_on_the_guest": 29}}, "0": {"nearest_atoms_Å": {"Se": [2.19], "Zn": [2.32, 2.37, 2.58]}, "largest_move_of_a_host_atom_Å": 1.46, "the_cell's_moment_μB": 1, "moment_on_the_guest_μB": 0.36, "highest_filled_orbital": {"eV": 0.53, "percent_on_the_guest": 28}, "lowest_empty_orbital": {"eV": 1.8, "percent_on_the_guest": 32}}, "-1": {"nearest_atoms_Å": {"Se": [2.24], "Zn": [2.3, 2.32, 2.33]}, "largest_move_of_a_host_atom_Å": 1.68, "the_cell's_moment_μB": 0, "highest_filled_orbital": {"eV": 0.83, "percent_on_the_guest": 18}, "lowest_empty_orbital": {"eV": 3.41, "percent_on_the_guest": 1}}}}, "DD-RSH-CAM": {"moments_and_shares": "Hirshfeld's and Voronoi's, in our DFT code", "by_charge": {"+3": {"nearest_atoms_Å": {"Se": [2.26, 2.32, 2.34], "Zn": [2.91]}, "largest_move_of_a_host_atom_Å": 2.19, "the_cell's_moment_μB": 0, "highest_filled_orbital": {"eV": -0.21, "percent_on_the_guest": 3}, "lowest_empty_orbital": {"eV": 3.06, "percent_on_the_guest": 28}}, "+1": {"nearest_atoms_Å": {"Zn": [2.28], "Se": [2.3, 2.31], "Mg": [3.03]}, "largest_move_of_a_host_atom_Å": 1.14, "the_cell's_moment_μB": 0, "highest_filled_orbital": {"eV": 0.4, "percent_on_the_guest": 31}, "lowest_empty_orbital": {"eV": 3.39, "percent_on_the_guest": 29}}, "0": {"nearest_atoms_Å": {"Se": [2.18], "Zn": [2.34, 2.39, 2.63]}, "largest_move_of_a_host_atom_Å": 1.43, "the_cell's_moment_μB": 1, "moment_on_the_guest_μB": 0.41, "highest_filled_orbital": {"eV": 0.62, "percent_on_the_guest": 24}, "lowest_empty_orbital": {"eV": 2.42, "percent_on_the_guest": 36}}, "-1": {"nearest_atoms_Å": {"Se": [2.24], "Zn": [2.31, 2.34, 2.34]}, "largest_move_of_a_host_atom_Å": 1.68, "the_cell's_moment_μB": 0, "highest_filled_orbital": {"eV": 0.96, "percent_on_the_guest": 20}, "lowest_empty_orbital": {"eV": 4.09, "percent_on_the_guest": 1}}}}}, "structure": {"host": {"relaxed_in": "r²SCAN", "relaxed_by": "our DFT code", "cell": {"a": 11.404}, "sites": [["Mg", "4a", 0, 0, 0], ["Zn", "4b", 0.5, 0.5, 0.5], ["Zn", "24g", 0.0001, 0.25, 0.25], ["Se", "16e", 0.128, 0.128, 0.128], ["Se", "16e", 0.6251, 0.6251, 0.6251]], "starting_structure": "an ordered model of a disordered alloy, made by putting other elements into a structure from the Materials Project or the Crystallography Open Database and relaxing it with the learned potential PET-OMat"}, "defect_in_r²SCAN": {"supercell_vectors_Å": [[0.0, 11.404, 0.0], [-11.404, 0.0, 0.0], [0.0, 0.0, 11.404]], "the_16_nearest_atoms_from_the_guest_by_charge_Å": {"+3": [["Se", 2.21, 0.43, 0.43], ["Se", -0.52, -2.27, 0.4], ["Se", -0.55, 0.42, -2.29], ["Zn", 0.81, 1.96, 1.97], ["Zn", -2.14, -0.92, 1.97], ["Zn", -2.15, 1.98, -0.91], ["Mg", -0.34, -2.26, -2.27], ["Se", -0.6, 3.34, 0.46], ["Se", -0.6, 0.45, 3.34], ["Se", -3.49, 0.47, 0.47], ["Se", 2.22, -2.39, -2.4], ["Zn", 3.67, 1.92, -1.08], ["Zn", 3.69, -1.1, 1.93], ["Zn", 0.94, 1.92, -3.82], ["Zn", 0.96, -3.85, 1.95], ["Se", 2.23, 3.37, -2.39]], "+1": [["Zn", -0.59, -2.06, 0.62], ["Se", -2.04, 0.78, -0.83], ["Se", 0.86, 0.76, 2.05], ["Mg", 2.07, -0.89, -2.05], ["Zn", -0.55, 2.09, -2.35], ["Zn", 2.38, 2.09, 0.57], ["Se", 0.99, -2.94, -0.95], ["Se", 0.86, 3.43, -0.84], ["Se", 0.77, 0.53, -3.69], ["Se", 3.72, 0.52, -0.73], ["Se", -2.14, -2.7, 2.18], ["Zn", -0.7, 2.0, 3.54], ["Zn", -3.54, 2.02, 0.75], ["Zn", -3.43, -0.96, -2.22], ["Zn", 2.24, -0.98, 3.46], ["Se", -2.05, 3.4, 2.09]], "0": [["Se", 1.82, -0.15, 1.22], ["Zn", -0.85, -1.86, -1.07], ["Zn", -1.01, 1.19, 1.77], ["Zn", 2.01, 1.14, -1.07], ["Se", -2.36, -0.41, -2.4], ["Se", 0.58, 2.57, -2.44], ["Se", -2.43, 2.61, 0.39], ["Zn", 2.42, -2.23, 2.18], ["Se", -2.28, -3.19, 0.4], ["Se", -2.25, -0.37, 3.26], ["Zn", -3.75, 1.05, -1.0], ["Mg", -0.87, 1.03, -3.84], ["Se", 0.61, -3.27, -2.42], ["Se", 0.58, 2.44, 3.26], ["Zn", -0.89, 3.92, -1.0], ["Se", 3.42, -0.38, -2.41]], "-1": [["Se", 1.64, -0.23, 1.51], ["Zn", -0.99, -1.85, -0.91], ["Zn", -1.14, 1.07, 1.71], ["Zn", 1.63, 1.16, -1.17], ["Se", -2.52, -0.43, -2.31], ["Se", 0.3, 2.65, -2.56], ["Se", -2.64, 2.55, 0.43], ["Zn", 2.17, -2.29, 2.36], ["Se", 3.18, -0.4, -2.39], ["Se", 3.13, 2.57, 0.28], ["Se", 0.37, -3.31, -2.38], ["Se", 0.34, 2.4, 3.31], ["Se", -2.47, -0.4, 3.27], ["Se", -2.52, -3.23, 0.43], ["Mg", -1.12, 1.01, -3.84], ["Zn", -1.13, 3.88, -1.0]]}}}, "notes": {"on all the methods": ["Charges from +3 to −3 were calculated, in a supercell of 64 atoms whose images lie 11.4 Å apart. There, at one mean-value k-point, away from Γ, VASP relaxed 204 defect structures with PBEsol, and then, with r²SCAN, the best at each charge that the defect held. A relaxation stops, often at its first step in the second functional, once it is predicted to gain under 4 meV more in the first or 8 meV in the second (16 after its first step), and that gain is counted. One that runs out of steps may have up to 50 meV left. The size correction (after Kumagai and Oba) uses a static permittivity of 9.2. Of the structures in PBEsol, 120 began from random places, at charges of +3, +2, +1, 0 and −1. An earlier best structure at each such charge was also relaxed further in PBEsol, towards a tolerance of 0.2 meV. Where PBEsol left other forms near the best there, the lowest few were relaxed in r²SCAN too. Last, ten in PBEsol began from the best structure of a nearby charge. That stage, with its finds carried to nearby charges, lowered the first supercell's own state by 0.06 eV at +1. Since the first supercell's size can decide between close structures, seven more of them, at charges of +3, +2, 0 and −1, were relaxed in r²SCAN in a larger one too. No clearly lower state came of that.", "Only its likeliest places and some random ones were calculated, so a lower one may have been missed.", "A guest that takes a host atom's site, and leaves that atom between the others, can count as this defect too, but the search often misses such forms. The values aren't compared with those of the two as separate defects, which may cost less.", "At a charge of +3 it has pushed one Mg so far that it may have taken that atom's site, and left that atom as the interstitial. The two may then cost less apart.", "Only the nearest neighbours are listed, so longer bonds may be left out.", "Every value leaves out spin–orbit coupling, which in r²SCAN narrows the host's gap by 0.12 eV (6%).", "The host was relaxed with its symmetry kept. On a coarser k-mesh that both codes took, VASP's gap with the supercell's PAW files differs from our DFT code's in HSE06 by −0.019 eV (−0.7%), and in DD-RSH-CAM by −0.023 eV (−0.7%).", "DD-RSH-CAM's share of exact exchange comes from the electronic permittivity in r²SCAN, and wasn't made self-consistent. Fitted to the screening in the random-phase approximation on r²SCAN's bands, its inverse range is 1.22 Å⁻¹.", "The search can still miss a lower structure. In 91 settled defects of a random sample, twelve further random starting structures at each charge that they held lowered the least energy at some Fermi level by over 0.1 eV in 11, in r²SCAN's first supercell. The median of those falls was 0.4 eV (17% of the gap), and the largest 1.9 eV. Counting unstable charges too, 27 of 424 states fell by over 0.1 eV. This record's search had one more round than was tested there, and how often that still misses a structure wasn't measured.", "At a charge of +1, the search's last stage replaced its earlier state, for a gain of under 0.5 eV. That earlier state could still be the lower in a larger supercell or a hybrid.", "To scale any error here, 0.1 eV is 4% of this crystal's gap in HSE06. The tests and other runs of ours that the methods' notes cite mostly used earlier builds of the programs."], "on r²SCAN": ["Aligned by the mean electrostatic potential, HSE06's valence-band top lies 0.34 eV below r²SCAN's, and its conduction-band bottom 0.20 eV above r²SCAN's, whose gap is 1.95 eV with the supercell's settings. Unless it is said below, a deep level stays put while those edges move, so its depth changes by that edge's shift.", "With r²SCAN, VASP also relaxed the states that are stable or nearly so in a larger supercell, of 128 atoms whose images lie 16.1 Å apart, and corrected them likewise. That changed their energies by +0.18 eV at +3, +0.05 eV at +2, +0.03 eV at +1, 0.00 eV at 0, +0.16 eV at 0 with the hole trapped and +0.24 eV at −1. The results include those changes, while the structures and the relaxation that follows a capture are the first cell's. Any other charge takes the change of the nearest one that was repeated without a trapped carrier. Counting from the valence-band top, the first cell alone gave (+3/+1) at 0.32 eV; (+1/0) unsettled at 1.21 eV; (0/−1) at 1.52 eV. A still larger cell might move (0/−1) by up to as much again, either way.", "The level (+3/+1) takes more than one electron at once, but there the charge +2 lies 0.07 eV higher, so near that a negative U isn't shown.", "At a charge of −1, it has 1 Se at 2.24 Å and 3 Zn at 2.28 to 2.32 Å, and one Se atom has moved 1.7 Å away from it. At a charge of 0, with one unpaired electron and 64% of the atoms' spin on one P and one Se, it has 1 Se at 2.19 Å and 3 Zn at 2.31 to 2.55 Å, and one Se atom has moved 1.5 Å away from it. At a charge of +1, it has 1 Zn at 2.23 Å and 2 Se at 2.34 Å, and one Zn atom has moved 1.1 Å away from it. At a charge of +3, it has 3 Se at 2.29 to 2.39 Å, and one Mg atom has moved 2.2 Å away from it.", "At a charge of 0 the defect can capture a hole from the valence-band top, which frees 1.26 eV. The atoms then rearrange, by 20.7 amu^½ Å in mass-weighted distance, and give 0.86 eV to phonons, so the emission peaks at 0.40 eV. Of that relaxation, 0.06 eV is the correction for the cell's size, mostly for the ions' polarisation beyond it. The motion and its forces are only those within the cell. An atom moves by 1.5 Å or more, even to the nearest copy of the final structure. Any error in HSE06's gap passes into these energies. So this capture's relaxation probably includes a step from one well to another, which one pair of parabolas doesn't describe, and no phonon energy, Huang–Rhys factor, barrier or width is given. By these energies so much of what the capture frees goes to phonons that it would hardly give light, so its peak is only for information. In our tests of an earlier version of this method in GaN, emission peaks were 0.15 to 0.9 eV too low, or 4 to 26% of its gap.", "That near the valence-band top, and at so high a charge, (+3/+1) may not lie in the gap at all, given the error of the correction for the cell's size. The search stops at a charge of +3, though the defect may have more electrons to lose. So a level may be missing, and the formation energy too high where the Fermi level is low.", "With the Fermi level at the valence-band top, the formation energy is 9.41 eV at a charge of −2 and 12.74 eV at −3. By these runs those charges are never stable, and in a larger cell the defect may not keep them.", "The size correction reaches 1.7 eV in the first supercell, so the energy at a charge of +3 is less sure. The level (+3/+1) lies inside r²SCAN's own valence band, and would leave the gap if it moved with that edge to HSE06's. HSE06 often makes so wide a gap too narrow, by a few tenths of an eV or, in the widest, by over 2 eV, so levels may lie further from one edge or both than is given, and one just inside the true gap may be missed. The edges' error also passes into the formation energies of charged states, and of those with a shallow or localised carrier.", "The chemical potentials rest on energies at 0 K in r²SCAN, by our DFT code, of the elements, the host and any competing phases, each relaxed within its symmetry and searched for lower magnetic states in small cells. Those phases were picked from lists of known and predicted crystals by earlier calculations and learned potentials' estimates, so one may have been missed. Unmeasured cells that seem to be only the host with a little of the guest weren't counted."], "on HSE06": ["Our DFT code then relaxed the perfect cell and eight of the defect's structures in HSE06, on the same lattice. The perfect cell's atoms hardly moved. The valence-band top and the gap of 2.50 eV are HSE06's by our DFT code for the crystal's own cell, whose atoms were relaxed likewise, but on a k-mesh and with its symmetry kept. That hardly changed the gap.", "At each structure's end our DFT code searched for a lower electronic state, with the net spin free. The atoms were held in that search, so it can miss a state that is lower only once they have moved. For the states that count it found none more than 0.03 eV lower.", "With r²SCAN, VASP also relaxed the states that are stable or nearly so in a larger supercell, of 128 atoms whose images lie 16.1 Å apart, and corrected them likewise. That changed their energies by +0.18 eV at +3, +0.05 eV at +2, +0.03 eV at +1, 0.00 eV at 0 and +0.24 eV at −1. HSE06 wasn't run in that cell, and its energies at those charges are given the same changes. A still larger cell might move a level by up to as much again, either way. Any other charge takes the change of the nearest one that was repeated without a trapped carrier. Where its own hole is spread and not trapped, that state takes the change of the one without it.", "As the Fermi level rises through the gap, the defect's charge goes from +3 to +1, then 0, then −1. (+3/+1) lies 0.31 eV above the valence-band top and 2.19 eV below the conduction-band bottom. It takes more than one electron at once (negative U), and there the charge +2 lies 0.21 eV higher. (+1/0) lies 1.41 eV above the valence-band top and 1.09 eV below the conduction-band bottom. (0/−1) lies 1.66 eV above the valence-band top and 0.84 eV below the conduction-band bottom.", "Counting from the valence-band top, the study from r²SCAN's energies, in the same gap, has (+3/+1) at 0.24 eV; (+1/0) at 1.26 eV; (0/−1) at 1.68 eV.", "At a charge of −1, it has 1 Se at 2.24 Å and 3 Zn at 2.30 to 2.33 Å, and one Se atom has moved 1.7 Å away from it. At a charge of 0, with one unpaired electron and 63% of the atoms' spin on one P and one Se, it has 1 Se at 2.19 Å and 3 Zn at 2.32 to 2.58 Å, and one Se atom has moved 1.5 Å away from it. At a charge of +1, it has 1 Zn at 2.25 Å and 2 Se at 2.32 Å, and one Zn atom has moved 1.1 Å away from it. At a charge of +3, it has 3 Se at 2.27 to 2.35 Å, and one Mg atom has moved 2.2 Å away from it.", "The defect's own relaxation in HSE06 gained 0.02 eV at +3, 0.02 eV at +2, 0.02 eV at +1, 0.02 eV at 0, 0.01 eV at −1, 0.02 eV at −2 and 0.02 eV at −3.", "At a charge of 0 the defect can capture a hole from the valence-band top, which frees 1.41 eV. The atoms then rearrange, by 20.9 amu^½ Å in mass-weighted distance, and give 1.08 eV to phonons, so the emission peaks at 0.33 eV. Of that relaxation, 0.08 eV is the correction for the cell's size, mostly for the ions' polarisation beyond it. The motion and its forces are only those within the cell. An atom moves by 1.5 Å or more, even to the nearest copy of the final structure. Any error in HSE06's gap passes into these energies. So this capture's relaxation probably includes a step from one well to another, which one pair of parabolas doesn't describe, and no phonon energy, Huang–Rhys factor, barrier or width is given. By these energies so much of what the capture frees goes to phonons that it would hardly give light, so its peak is only for information. This hybrid's light, as it's calculated here, wasn't checked against measurement.", "The search stops at a charge of +3, though the defect may have more electrons to lose. So a level may be missing where the Fermi level is low.", "HSE06 often makes so wide a gap too narrow, by a few tenths of an eV or, in the widest, by over 2 eV, so levels may lie further from one edge or both than is given, and one just inside the true gap may be missed."], "on DD-RSH-CAM": ["Our DFT code then relaxed the perfect cell and eight of the defect's structures in DD-RSH-CAM, on the same lattice. The perfect cell's atoms moved by up to 0.01 Å, which gained 0.02 eV, and the defect's structures were given the same moves beforehand. The valence-band top and the gap of 3.20 eV are DD-RSH-CAM's by our DFT code for the crystal's own cell, whose atoms were relaxed likewise, but on a k-mesh and with its symmetry kept. That hardly changed the gap. DD-RSH-CAM's share of exact exchange falls from 100% at short range to 16% at long range, which is the inverse of the crystal's electronic permittivity, and is half way between at 0.4 Å.", "At each structure's end our DFT code searched for a lower electronic state, with the net spin free. The atoms were held in that search, so it can miss a state that is lower only once they have moved. For the states that count it found none more than 0.03 eV lower.", "With r²SCAN, VASP also relaxed the states that are stable or nearly so in a larger supercell, of 128 atoms whose images lie 16.1 Å apart, and corrected them likewise. That changed their energies by +0.18 eV at +3, +0.05 eV at +2, +0.03 eV at +1, 0.00 eV at 0 and +0.24 eV at −1. DD-RSH-CAM wasn't run in that cell, and its energies at those charges are given the same changes. A still larger cell might move a level by up to as much again, either way. Any other charge takes the change of the nearest one that was repeated without a trapped carrier. Where its own hole is spread and not trapped, that state takes the change of the one without it.", "As the Fermi level rises through the gap, the defect's charge goes from +3 to +1, then 0, then −1. (+3/+1) lies 0.66 eV above the valence-band top and 2.54 eV below the conduction-band bottom. It takes more than one electron at once (negative U), and there the charge +2 lies 0.23 eV higher. (+1/0) lies 1.79 eV above the valence-band top and 1.41 eV below the conduction-band bottom. (0/−1) lies 2.02 eV above the valence-band top and 1.18 eV below the conduction-band bottom.", "Counting from the valence-band top, the study from r²SCAN's energies, in HSE06's gap of 2.5 eV, has (+3/+1) at 0.24 eV; (+1/0) at 1.26 eV; (0/−1) at 1.68 eV. That puts (+3/+1) 2.25 eV, (+1/0) 1.24 eV and (0/−1) 0.81 eV below HSE06's conduction-band bottom.", "At a charge of −1, it has 1 Se at 2.24 Å and 3 Zn at 2.31 to 2.34 Å, and one Se atom has moved 1.7 Å away from it. At a charge of 0, with one unpaired electron and 66% of the atoms' spin on one P and one Se, it has 1 Se at 2.18 Å and 3 Zn at 2.34 to 2.63 Å, and one Se atom has moved 1.4 Å away from it. At a charge of +1, it has 1 Zn at 2.28 Å and 2 Se at 2.31 Å, and one Zn atom has moved 1.1 Å away from it. At a charge of +3, it has 3 Se at 2.26 to 2.34 Å, and one Mg atom has moved 2.2 Å away from it.", "The defect's own relaxation in DD-RSH-CAM gained 0.04 eV at +3, 0.05 eV at +2, 0.05 eV at +1, 0.04 eV at 0, 0.02 eV at −1, 0.04 eV at −2 and 0.04 eV at −3.", "At a charge of 0 the defect can capture a hole from the valence-band top, which frees 1.79 eV. The atoms then rearrange, by 21.0 amu^½ Å in mass-weighted distance, and give 1.19 eV to phonons, so the emission peaks at 0.60 eV. Of that relaxation, 0.08 eV is the correction for the cell's size, mostly for the ions' polarisation beyond it. The motion and its forces are only those within the cell. An atom moves by 1.5 Å or more, even to the nearest copy of the final structure. Any error in DD-RSH-CAM's gap passes into these energies. So this capture's relaxation probably includes a step from one well to another, which one pair of parabolas doesn't describe, and no phonon energy, Huang–Rhys factor, barrier or width is given. This hybrid's light, as it's calculated here, wasn't checked against measurement.", "The search stops at a charge of +3, though the defect may have more electrons to lose. So a level may be missing where the Fermi level is low.", "The charge 0 is stable by only 0.11 eV, which is within this method's error, so it may not be stable at all."]}, "run_times": ["HSE06 single point, with a search for lower states, in our DFT code, 2 runs (64 to 65 atoms): 158 to 235 s each on 8 vCPUs (AMD EPYC, Intel Xeon).", "HSE06 relaxation, with a search for lower states, in our DFT code, 10 runs (64 to 65 atoms): 91 to 1,804 s each on 8 vCPUs (AMD EPYC, Intel Xeon).", "HSE06 band edges of the host in our DFT code (16 atoms): 20 s on 16 vCPUs (AMD EPYC).", "HSE06 relaxation of the host's own cell in our DFT code (16 atoms): 105 s on 8 vCPUs (Intel Xeon).", "HSE06 band edges of the host in our DFT code (16 atoms): 64 s on 8 vCPUs (AMD EPYC).", "DD-RSH-CAM single point, with a search for lower states, in our DFT code, 2 runs (64 to 65 atoms): 280 to 286 s each on 8 vCPUs (AMD EPYC, Intel Xeon).", "DD-RSH-CAM relaxation, with a search for lower states, in our DFT code, 10 runs (64 to 65 atoms): 210 to 1,768 s each on 8 vCPUs (AMD EPYC, Intel Xeon).", "DD-RSH-CAM band edges of the host in our DFT code (16 atoms): 48 s on 16 vCPUs (AMD EPYC).", "DD-RSH-CAM relaxation of the host's own cell in our DFT code (16 atoms): 224 s on 8 vCPUs (Intel Xeon).", "DD-RSH-CAM band edges of the host in our DFT code (16 atoms): 260 s on 8 vCPUs (Intel Xeon).", "HSE06 single point of a reference in our DFT code (4 atoms): 9 s on 8 vCPUs (AMD EPYC).", "r²SCAN single point, with a search for lower states, in our DFT code, 5 runs (64 to 65 atoms): 57 to 148 s each on 8 vCPUs (AMD EPYC, Intel Xeon).", "r²SCAN single point of a reference in our DFT code (4 atoms): 4 s on 8 vCPUs (AMD EPYC).", "G₀W₀ of the host in our DFT code (16 atoms): 23 s on 16 vCPUs (AMD EPYC).", "G₀W₀ of a doped supercell in our DFT code, 3 runs (65 atoms): 76 to 268 s each on 16 vCPUs (AMD EPYC, Intel Xeon)."]}